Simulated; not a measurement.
{"formula": "KAsS3", "space_group": "P2_1", "property": "orbital make-up of the electronic states", "method": {"name": "r²SCAN+rVV10, with Löwdin's projections of the states", "program": "our DFT code", "known_error": "In our tests on 61 crystals, our DFT code and VASP agreed within 0.05 eV on a centre and 1 point on a share nine times in ten, but another choice of orbitals often changes a share by 10 to 60% of itself, and typically moves a centre by 0.1 eV, or by 0.3 for an early metal's d and 0.7 for a metal's p."}, "notes": ["Our DFT code projects the states on free atoms' orbitals, made orthogonal by Löwdin's method, and our own script averages over energy, so counts and shares are approximate.", "A shell's centre is the mean energy of the middle 80% of its filled states, over all its element's atoms, and its marks are the means around their 10% and 90% points. Its count includes its share of the bonds, so a formally empty shell has one too.", "Energies are from the valence-band top, and states are counted down to −17 eV. A shell may have gaps between its marks, so its centre is a mean and needn't be a level. Weight in a distant band can pull a mark far out, and the centre too.", "The shares of the highest filled and the lowest empty state are means over any states that are degenerate with them. Those within 0.3 eV can differ, since a flatter band nearby can outweigh that state.", "The rest of the states lies in shells that aren't named, such as most elements' outer s, or in no orbital, as between the atoms. Most metals' empty p shells aren't projected on, so their neighbours' counts and shares take in part of that weight.", "The remaining notes are on the crystal's structure and ground state.", "The gap in r²SCAN+rVV10 is typically 20 to 30% too narrow, by our tests."], "values": {"filled_shells": {"K 3p": {"electrons_per_atom": 6.0, "centre_eV": -13.15, "lower_mark_eV": -13.3, "upper_mark_eV": -13.0}, "As 4s": {"electrons_per_atom": 1.7, "centre_eV": -10.26, "lower_mark_eV": -14.7, "upper_mark_eV": -2.6}, "As 4p": {"electrons_per_atom": 2.9, "centre_eV": null, "lower_mark_eV": null, "upper_mark_eV": -1.0}, "S 3p": {"electrons_per_atom": 4.5, "centre_eV": -2.74, "lower_mark_eV": -7.2, "upper_mark_eV": -0.6}}, "shares_within_0.3_eV_of_the_valence_band_top_percent": {"S 3p": 83, "As 4p": 10, "As 4s": 4, "the rest": 3}, "shares_within_0.3_eV_of_the_conduction_band_bottom_percent": {"S 3p": 44, "As 4p": 34, "As 4s": 3, "the rest": 19}, "shares_of_the_highest_filled_state_percent": {"S 3p": 81, "As 4p": 12, "As 4s": 4, "the rest": 3}, "shares_of_the_lowest_empty_state_percent": {"As 4p": 42, "S 3p": 40, "the rest": 18}}, "structure": {"cell": {"a": 4.606, "b": 7.442, "c": 7.674, "beta": 98.87}, "sites": [["K", "2a", 0.0523, 0, 0.1839], ["As", "2a", 0.2751, 1.0218, 0.7556], ["S", "2a", 0.0974, 0.3729, 0.4314], ["S", "2a", 0.4102, 0.5684, 0.4565], ["S", "2a", 0.4836, 0.8117, 0.9199]], "relaxed_in": "r²SCAN+rVV10", "starting_structure": "a calculated one from the Alexandria database"}, "ground_state": {"method": "r²SCAN+rVV10", "program": "our DFT code", "energy_above_hull_meV_per_atom": 0, "magnetic_order": "none"}, "notes_on_the_results": {"notes": ["Part of As 4p lies far down, among the s bands, which pull its lower mark down to −11.7 eV, and can pull its centre too, which comes out at −4.18 eV, so neither is given as a value.", "The highest energy at which K 3p holds most of the states is −12.89 eV, with no empty range between that and the next filled states."]}, "run_times": {"this_property": ["Our DFT code, r²SCAN+rVV10 single point with density of states (10 atoms, 96 k-points, 768-point k-mesh for the density of states): 80 s on 16 vCPUs (Intel Xeon)."]}}